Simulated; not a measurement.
{"formula": "LiCuSbO4", "space_group": "Imma", "property": "relaxed structure and formation energy", "method": {"name": "r²SCAN+U (U = 3 eV on Cu)", "program": "dft", "known_error": "On oxides, oxysalts and halides of mono- and divalent Cu in our tests, each left out of the fit of its elements' energies, it missed measured formation enthalpies by 0.02 eV per atom on average. Its competing phases and elements may have used any of our builds. Put on one zero, their energies agreed within 0.13 meV per atom in nine of ten, but about one magnetic run in fifty ended in another state."}, "notes": ["A learned potential took the relaxation's first steps, and DFT finished it. No distortion of lower symmetry was looked for, except any that an order of spins or orbitals brings, so the crystal may be unstable against one.", "The values with spin–orbit coupling rest on a further run, with no atom moved and the spins started along c. All the others leave it out.", "The hull is built from a list of measured and predicted phases of these elements, in the same method. Most of those were relaxed by a learned potential and then loosely by DFT, which in a few left the potential's cell as it was.", "The energies of the metals with a U, and of O₂, F₂ and Cl₂, each have a shift that is fitted to measured formation enthalpies.", "A label such as O1 counts that element's sites, in the structure's order.", "The formation energy is relative to bcc Li, Cu's fitted energy, rhombohedral Sb and O₂'s fitted energy.", "The relaxed crystal is itself among the listed phases, one from the Materials Project.", "In our tests on ten oxides and oxychlorides of divalent Cu, the gap in r²SCAN with a U missed measured ones by 0.4 eV on average, and was from 1.0 too narrow to 0.4 too wide.", "r²SCAN+U can choose the wrong magnetic order, or give one to a crystal that really has none."], "caution": "Some of these results are doubtful; see the notes after them.", "values": {"formation_energy_eV_per_atom": -1.594, "energy_above_hull_meV_per_atom": 26, "band_gap_eV": 2.17, "gap_is_direct": false, "least_direct_gap_eV": 2.36, "density_g_per_cm3": 5.34, "volume_Å3_per_atom": 11.38, "magnetic_order": "ferromagnetic", "kind_of_order_is_decided_in_this_method": false, "net_moment_μB_per_formula_unit": 1.0, "formation_energy_with_spin_orbit_eV_per_atom": -1.588, "band_gap_with_spin_orbit_eV": 2.17, "dimensions_of_bonding": 3, "is_polar": false, "nearest_neighbours_Å": {"Sb–O": 1.98, "Cu–O": 1.99, "Li–O": 2.02}, "neighbours": {"Li": "4 O (2 at 2.02 and 2 at 2.06 Å) [LiO₄ tetrahedron, angles 99 to 112°]", "Cu": "6 O (4 at 1.99 and 2 at 2.42 Å) [CuO₆ octahedron, uneven bonds, angles 79 to 101°]", "Sb": "6 O (2 at 1.98 and 4 at 2.02 Å) [SbO₆ octahedron, angles 82 to 98°]", "O1": "1 Sb at 1.98 Å, 2 Cu at 1.99 Å and 1 Li at 2.06 Å", "O2": "2 Sb at 2.02 Å, 1 Li at 2.02 Å and 1 Cu at 2.42 Å"}, "shortest_distances_of_other_pairs_Å": {"Cu–Cu": 2.87, "Sb–Sb": 3.02, "Cu–Sb": 3.1, "Li–Li": 3.35, "Li–Cu": 3.46, "Li–Sb": 3.51}, "lowest_mixture_of_other_formulas": [{"formula": "LiSbO3", "space_group": "Pnna", "share_of_atoms": 0.714, "formation_energy_eV_per_atom": -1.942, "structure_is_from": "the Materials Project"}, {"formula": "CuO", "space_group": "C2/c", "share_of_atoms": 0.286, "formation_energy_eV_per_atom": -0.813, "structure_is_from": "the Materials Project"}], "energy_above_that_mixture_meV_per_atom": 26}, "structure": {"cell": {"a": 5.74, "b": 6.044, "c": 9.181}, "sites": [["Li", "4e", 0, 0.25, 0.6555], ["Cu", "4c", 0.25, 0.25, 0.25], ["Sb", "4a", 0, 0, 0], ["O", "8h", 0, 0.0284, 0.2149], ["O", "8i", 0.2315, 0.25, 0.987]], "relaxed_in": "r²SCAN+U (U = 3 eV on Cu)", "before_relaxation": {"source": "a calculated one from the Materials Project", "space_group": "Imma", "cell": {"a": 5.859, "b": 6.104, "c": 9.151}, "sites": [["Li", "4e", 0, 0.25, 0.6498], ["Cu", "4c", 0.25, 0.25, 0.25], ["Sb", "4a", 0, 0, 0], ["O", "8h", 0, 0.0295, 0.2184], ["O", "8i", 0.2295, 0.25, 0.9858]]}}, "notes_on_the_results": {"notes": ["Through its 4 O, Li shares corners with 6 Cu and 6 Sb. Through its 6 O, Cu shares edges with 2 Cu and 4 Sb, and corners with 6 Li. Through its 6 O, Sb shares edges with 4 Cu and 2 Sb, and corners with 6 Li.", "Another structure of this formula, one from the Materials Project in space group Cmc2_1, lies 18 meV per atom below the crystal. That structure has a formation energy of −1.612 eV per atom and 10.9 Å³ per atom, and is listed with 28 atoms in its primitive cell. On its own mesh of k-points, that structure's gap is 1.9 eV in r²SCAN+U (a full calculation may find another magnetic order, and a gap that differs by about 1 eV).", "The magnetic order is undecided, since the lowest states are too close to rank with confidence.", "Occupations of the d shells' natural orbitals, out of 1 for each spin, with U = 3 eV on Cu: Cu, majority 1.00 × 3, 0.99 × 2 and minority 1.00 × 3, 0.99, 0.34.", "The electrons with a U may settle in several states, and this is the lowest that a search found in this cell.", "The band gap runs from the top of the valence bands at the zone-boundary point k = (0, 0.5, 0.5) in the majority spin to the bottom of the conduction bands at a point near k = (0.51, 0.45, 0.46) in the other. The least direct gap within one spin lies at Γ. Here k is in the reciprocal axes of the conventional cell."]}, "run_times": {"relaxation_and_ground_state": ["The learned potential PET-MAD, first guess at the structure, which DFT may not use (14 atoms): 25 s on 4 vCPUs (Intel Xeon).", "r²SCAN+U single point, 14 runs: from 5 s (14 atoms, 48 k-points, light settings) to 53 s (28 atoms, 24 k-points, spin-polarised, light settings) on 4 vCPUs (Intel Xeon), summing to 3.9 min.", "r²SCAN+U single point, 5 runs (spin-polarised): from 7 s (14 atoms, 245 k-points) to 23 s (28 atoms, 128 k-points) on 16 vCPUs (Intel Xeon), summing to 67 s.", "r²SCAN+U search for the lowest filling of the orbitals, 2 runs (14 atoms, 16 k-points, spin-polarised, light settings): 13 to 17 s each on 4 vCPUs (Intel Xeon).", "r²SCAN+U relaxation (14 atoms, 72 k-points, spin-polarised, 6 steps): 14 s on 16 vCPUs (Intel Xeon).", "r²SCAN+U single point with band energies, 3 runs (14 atoms, 256 k-points, spin-polarised): from 8 s (bands at 30 k-points) to 22 s (bands at 92 k-points) on 16 vCPUs, summing to 39 s.", "r²SCAN+U single point with band energies (14 atoms, 48 k-points, bands at 16 k-points, spin-polarised): 24 s on 4 vCPUs (Intel Xeon).", "r²SCAN+U+SOC single point with band energies (14 atoms, 48 k-points, bands at 16 k-points): 16 s on 16 vCPUs (Intel Xeon).", "Together these used 57 vCPU-minutes."]}}